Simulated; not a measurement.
{"series": "Metals at charge +2 in amorphous SiO₂ of ordinary density, built by bond switching", "what_changes": "the metal", "about": "These values are gathered from the members' own records, and the series may have further members that aren't given here. A pair of members is compared in the methods that have both. The methods disagree on it if two put it in opposite orders, each by more than any stated margin, and it's otherwise too close to tell if one is within that margin. Signs are counted likewise. A percentage is null where the mean size is within the margin. Agreement between methods doesn't show that they're right.", "quantities": [{"quantity": "the barrier to moving 10 Å from the lowest site, in eV", "methods_and_checks": ["Plane-wave PAW DFT, at Γ, as means over one to four periodic amorphous cells. The cells were quenched by a learned potential, or built by bond switching with an assumed chemistry and annealed by one, and then relaxed by DFT. r²SCAN found the structures. The other methods are single points at its lowest sites and its one or two highest tops, and may themselves prefer others. DD-PBE0 is PBE0 with 1/ε∞ of exact exchange. The guest is one added atom, and a charge is the whole cell's. The barriers missed their check, as singly charged ions' barriers in SiO₂ and As₂Se₃ were about a quarter too low, and most other films and charges are unchecked. Cells scatter by about 20%, and barriers over 2.8 eV are usually too high, as lower chains are missed."], "members": [{"member": "Mg", "note": "r²SCAN's cells give 1.33 and 1.03.", "r²SCAN": 1.18, "r²SCAN+rVV10": 1.18, "PBEsol": 1.1, "HSE06": 1.18, "DD-PBE0": 1.18}, {"member": "Ca", "r²SCAN": 1.04, "r²SCAN+rVV10": 1.07, "HSE06": 0.99, "DD-PBE0": 1.1}, {"member": "Sr", "r²SCAN": 0.94, "r²SCAN+rVV10": 0.97, "PBEsol": 0.86, "HSE06": 0.88, "DD-PBE0": 0.9}, {"member": "Ba", "r²SCAN": 1.41, "r²SCAN+rVV10": 1.42, "PBEsol": 1.25, "HSE06": 1.4, "DD-PBE0": 1.44}]}]}